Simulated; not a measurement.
{"step": "Ru(dmbd)(CO)3* → Ru(dmbd)(CO)2* + CO*", "covered_by": "dmbd*, 1 in the cell, or 0.6 a nm²", "abbreviations": {"dmbd": "2,3-dimethylbutadiene, C6H10"}, "face": "Ru(0001)", "about": "Part of a network of reactions for the thermal atomic layer deposition of Ru on itself. The slab was cut from the crystal at rev-vdW-DF2's lattice (a = 2.711, c = 4.276 Å), and is 6.4 Å thick, with its lowest 50% of atoms held. In rev-vdW-DF2's tests of this slab with Cl, CO and an adatom, a finer k-mesh than the energies' moved an energy of adsorption by up to 0.01 eV (0.5%), a wider cell (where the site was the same) by 0.01 eV (0.6%), and more held layers by 0.07 eV (3.3%), where the percentages are of those energies' mean size.", "method": "Plane-wave PAW DFT in our DFT code. rev-vdW-DF2 made the structures and vibrations, from starts that learned potentials proposed, and r²SCAN+rVV10, optB88-vdW and RPBE are single points on those structures. optB88-vdW is close kin to rev-vdW-DF2, so their agreement shows little. RPBE has no dispersion, so it binds large fragments too weakly, to the slab and to each other. A star marks what is adsorbed. Energies are electronic, with no zero-point energy unless they say so. PET-MAD ran with D3 dispersion. The slab is Ru100, with its lowest 50 atoms held, in a cell of 1.59 nm² by 25 Å, with a dipole correction. Its k-mesh is 2×2 shifted for structures and 3×3 shifted for energies, which are extrapolated from a Gaussian smearing of 0.2 eV. Each energy had a search for lower electronic states. rev-vdW-DF2's also tested for a magnet, and the other methods have spin only where it found one. In a bond or a structure the slab's atoms are marked (s) and the layer's (l), and z is from the slab's highest atom under the layer alone. Atoms count as bonded within 1.22 times the sum of their covalent radii plus 0.1 Å, and hollows of different stacking aren't told apart. Wavenumbers are with the slab held still, so by the reduced mass the stretch of a bond to one of its atoms is too low, by up to about half where that atom is much the lighter. The layer is held still too, so the stretch of a heavy atom's bond to one of its light atoms can be several times too low. The layer's copies are spectators, and whatever the equation names is added to them. Every structure has that same count, which stay whole on the slab but are arranged anew, and its energy is taken against the layer alone, as its own search arranged it, which needn't be the lowest way. What is added can squeeze the spectators into the rest of a small cell, which can cost more than on a wide face at this coverage. Only a metal atom that is added, bare or in a complex, may bond to spectators, and not if one of its ligands is their like. Any other bond to one counts as another species, and so as another step. Whether such a layer would form, or last at a process's temperature, isn't tested here. Each reactant and product is at its lowest found, in a cell of its own with the whole layer. But Ru(dmbd)(CO)3* was sought by landing the free molecule, so a lower form may lie behind a barrier. A path may pass through such a form, and the values still count from the given one.", "the_layer_alone_in_rev-vdW-DF2": {"copies_by_their_bonds": {"C to 1 Ru (×3); C to 3 Ru": 1}}, "search": "The learned potential PET-MAD began 18 scans and 40 guesses with the bonds half made, tried tops in 80 further arrangements of the spectators, and refined the lowest. DFT tried 3 of its lowest paths, and a lower one may exist. Moves between sites, of the spectators too, are taken to be faster than the step.", "known_errors": ["Against 15 barriers of small molecules on Ru, Rh, Ir and NiAl, derived from measurements (three are those of functionals that match molecular beams, one of them RPBE), the mean absolute error was 0.41 eV (46% of the mean size) in rev-vdW-DF2, 0.50 (55%) in r²SCAN+rVV10, 0.35 (39%) in optB88-vdW and 0.16 (18%) in RPBE. On average rev-vdW-DF2 put the 7 from the gas 0.56 eV (77%) too low, the 5 splittings on the surface 0.29 eV (31%) too low and the 3 recombinations 0.28 eV (22%) too high. In rev-vdW-DF2, 29 differences between them of over 0.2 eV (0.87 on average) were 58% off, and 86% had the right sign. So rev-vdW-DF2 missed our pass mark (0.2 eV and 25%, with differences under 50% off and 85% right in sign). RPBE met it. Trends between faces are barely tested. No measured case had a halogen, a precursor or a large ligand, or was on Mo or a silicide.", "In all 26 whole reactions that were checked against tabulated enthalpies (of metal halides, carbonyls and RuO₄), all four methods put the way from the gaseous precursor to the film too far uphill, by a mean 1.6 to 1.9 eV a molecule (47% to 57% of the mean size). Their spread doesn't show this error, and how it's shared among the steps is unknown.", "That check is of clean faces. Among spectators only two values were checked, water's binding among O on Ru and CO's barrier to burning among O on Rh (with 0.44 of a layer, against the measured 0.5), and the mean absolute error was 0.18 eV (20% of the mean size) in rev-vdW-DF2, 0.33 (37%) in r²SCAN+rVV10, 0.18 (21%) in optB88-vdW and 0.27 (30%) in RPBE. These are too few for a pass.", "A lower arrangement may exist. A fragment that is no step's reactant has seldom had such a start.", "Of 161 random states and tops on covered faces, a search twice as long from another seed found one lower by over 0.1 eV for 29 (18%), by 1.12 eV at most, and only a higher one for 25. It found one for 1 of the 2 that had none.", "In 14 random cases with no spin in the narrower cells, VASP's r²SCAN+rVV10 gave the saddles' heights over their two ends within 0.008 eV of this program's on average (1.0% of their mean size), and 0.04 eV at worst."], "outcome": "The top is a saddle that was converged on DFT's forces, with a negative curvature along its mode. DFT relaxations from its two sides gave the structures before and after it. Those could stop at 0.05 eV/Å, so either may be a shelf and no true minimum.", "top_above_the_reactants_eV": {"covered": {"rev-vdW-DF2": 0.18, "r²SCAN+rVV10": 0.11, "optB88-vdW": 0.29, "RPBE": 0.01, "range": "0.28 eV, 190% of their mean size (0.18 eV without RPBE)"}, "clean": {"rev-vdW-DF2": 0.2, "r²SCAN+rVV10": 0.17, "optB88-vdW": 0.27, "RPBE": -0.03}}, "top_above_the_free_molecule_eV": {"covered": {"rev-vdW-DF2": -3.56, "r²SCAN+rVV10": -4.2, "optB88-vdW": -3.41, "RPBE": -0.8, "range": "3.40 eV, 114% of their mean size (0.79 eV without RPBE)", "signs": "agree"}, "clean": {"rev-vdW-DF2": -3.56, "r²SCAN+rVV10": -4.22, "optB88-vdW": -3.36, "RPBE": -0.95}}, "rise_of_the_top_from_the_clean_face_eV": {"rev-vdW-DF2": 0.01, "r²SCAN+rVV10": 0.02, "optB88-vdW": -0.05, "RPBE": 0.15, "range": "0.20 eV, of values near zero (0.07 eV without RPBE)", "signs": "differ, but only by RPBE's"}, "entrance": "PET-MAD pressed the molecule through the layer onto the slab and lifted it off in several ways, and DFT relaxed only the highest point of the lowest one or two, with the height of its centre held and springs that keep its bonds from stretching far, which can raise it. A point whose layer then moved by over 0.8 Å is passed over, so the easiest way in may be lower. It lay 4.8 Å from the slab, and at -0.26 eV against the free molecule in rev-vdW-DF2. So no clear barrier over the gas was seen, but the potential may hide one further in. The layer moved by up to 0.4 Å in that relaxation, so a point further in may lie higher.", "rates": {"about": "By transition-state theory, at kT/h over the highest in free energy of the top and the two sides, with no tunnelling, diffusion or count of equivalent paths. Where two fragments meet, a constant is per site, and is to be multiplied by both coverages. The adsorbate's atoms vibrate harmonically on a rigid slab, with imaginary modes and those under 50 cm⁻¹ raised to that, which understates the entropy of what is loosely bound. They leave out the layer's own vibrations and the entropy of its arrangements. The products apart have no energy here, so no rise to them is counted.", "°C": [200, 300, 400], "forward": {"rev-vdW-DF2_zero_point_change_to_the_top_eV": 0.03, "rev-vdW-DF2_prefactor_over_the_top_at_300_°C_per_s": "2.6e+12", "log10_rate_constant_per_s": {"rev-vdW-DF2": [10.2, 10.6, 10.9], "r²SCAN+rVV10": [10.9, 11.2, 11.4], "optB88-vdW": [9.0, 9.6, 10.0], "RPBE": [12.0, 12.1, 12.1], "range": [3.0, 2.5, 2.1], "range_without_RPBE": [1.9, 1.6, 1.4]}}, "from_the_gas": {"about": "Of an ideal gas that is trapped at every collision, and then either leaves or takes this step, on 15 sites a nm². It assumes a free way to where the path begins, which may be a ready hole in the layer, so the real chance may be orders of magnitude lower.", "collisions_per_site_and_s_at_10_Pa": [4900.0, 4500.0, 4100.0], "log10_chance_per_collision_if_the_way_in_is_free": {"rev-vdW-DF2": [0.0, 0.0, 0.0], "r²SCAN+rVV10": [0.0, 0.0, 0.0], "optB88-vdW": [0.0, 0.0, 0.0], "RPBE": [-0.1, -0.7, -1.6], "range": [0.1, 0.7, 1.6], "range_without_RPBE": [0.0, 0.0, 0.0]}}}, "in_rev-vdW-DF2": {"apart": {"Ru(dmbd)(CO)3*": "Ru to 3 Ru; C to 1 Ru (×3); C to 3 Ru"}, "along_the_path": {"before": {"eV_against_the_top_on_the_structures_mesh": -0.08, "parting_Ru1–C20_Å": 2.23, "bonded": "Ru to 3 Ru; C to 3 Ru (×3); O to 1 Ru (×3)"}, "top": {"eV_against_the_top_on_the_structures_mesh": 0.0, "parting_Ru1–C20_Å": 2.53, "bonded": "Ru to 3 Ru; C to 3 Ru; O to 1 Ru (×2); C to 2 Ru (×2)"}, "after": {"eV_against_the_top_on_the_structures_mesh": -0.41, "parting_Ru1–C20_Å": 3.81, "bonded": "Ru to 3 Ru; C to 3 Ru (×2); O to 1 Ru (×2); C to 2 Ru"}}, "at_the_top": {"bonds_to_the_slab_Å": {"Ru1–Ru(s)": [2.66, 2.69, 3.08], "C18–Ru(s)": [2.11, 2.18, 2.26], "O19–Ru(s)": [2.18], "C20–Ru(s)": [1.92, 2.3], "C22–Ru(s)": [2.04, 2.38], "O23–Ru(s)": [2.27]}, "own_bonds_Å": {"Ru1–C2": 2.17, "Ru1–C5": 2.22, "C2–C5": 1.44, "C5–C6": 1.5, "Ru1–C10": 2.25, "C5–C10": 1.44, "Ru1–C11": 2.22, "C10–C11": 1.43, "C10–C14": 1.5, "Ru1–C18": 2.05, "C18–O19": 1.26, "Ru1–C20": 2.53, "C20–O21": 1.22, "Ru1–C22": 2.02, "C22–O23": 1.23}, "bader_charge_e": -1.32, "bader_charges_e": {"Ru1": 0.63, "C2": -0.1, "C5": -0.07, "C6": 0.03, "C10": -0.07, "C11": -0.15, "C14": 0.03, "C18": 0.37, "O19": -1.07, "C20": 0.53, "O21": -1.12, "C22": 0.49, "O23": -1.11}, "work_function_eV": {"the_layer_alone": 4.52, "with_it": 4.1}, "wavenumbers_cm-1": "81i 42 68 82 93 116 133 148 162 165 170 192 210 221 240 267 294 308 318 336 340 361 385 390 404 432 433 442 464 472 495 546 587 712 756 829 882 900 966 979 981 992 1010 1021 1174 1264 1327 1356 1363 1365 1392 1423 1433 1448 1456 1462 1472 1501 1585 2934 2937 2997 3002 3025 3032 3037 3060 3108 3111", "to_the_nearest_spectators_Å": ["H13–H(l) 2.23"], "structure_Å": "Ru1 0.00 0.00 2.20; C2 -1.17 0.54 3.95; H3 -0.94 1.59 4.18; H4 -2.23 0.31 3.92; C5 -0.27 -0.51 4.34; C6 -0.78 -1.82 4.87; H7 -0.74 -1.82 5.97; H8 -1.83 -1.97 4.58; H9 -0.20 -2.68 4.51; C10 1.12 -0.23 4.13; C11 1.45 1.02 3.54; H12 0.96 1.95 3.84; H13 2.47 1.13 3.18; C14 2.21 -1.21 4.47; H15 3.05 -1.11 3.76; H16 2.60 -0.96 5.47; H17 1.88 -2.25 4.48; C18 -0.41 1.87 1.47; O19 -0.46 3.00 2.04; C20 1.31 -2.07 1.58; O21 1.07 -3.02 2.30; C22 -1.68 -0.98 1.67; O23 -2.75 -1.36 2.15; Ru(s) -0.62 -1.29 -0.04; Ru(s) -1.90 1.13 0.07; Ru(s) 0.86 1.18 -0.07; Ru(s) -0.58 3.53 -0.06; Ru(s) 0.79 -3.61 -0.05; Ru(s) 2.12 -1.14 0.10; Ru(s) -3.32 -1.23 -0.04; H(l) 3.77 2.79 2.44"}}, "notes": ["Where a top lies below the reactants or the products, the barrier is only the rise to the higher of those."], "doubts": ["Some of these results are doubtful; see the notes after them."], "notes_on_the_results": {"doubts": ["Ru(dmbd)(CO)3* has a ligand that touches its Ru only by another atom than the usual C, which is 2.78 Å away.", "Ru(dmbd)(CO)3* on the clean face has a ligand that touches its Ru only by another atom than the usual C, which is 2.70 Å away.", "In rev-vdW-DF2 1 of 4 starts of Ru(dmbd)(CO)3* on the clean face didn't stay as they were. The lowest of those became Ru(dmbd)(CO)2* + CO*, 0.15 eV above the given state, which may be short-lived."]}, "run_times": ["a search for a fragment's layers with the learned potential PET-MAD (212 atoms): 4,407 s on 16 vCPUs (AMD EPYC).", "anneals by molecular dynamics, and relaxations with a learned potential, and not DFT (116 atoms): 146 s on one shared H100.", "relaxations with a learned potential, and not DFT (116 atoms): 2 s on one shared H100.", "rev-vdW-DF2 relaxation of a slab in our DFT code, 5 runs (116 atoms): 194 to 334 s each on 16 vCPUs (AMD EPYC).", "rev-vdW-DF2 single point on a slab in our DFT code, with a search for lower electronic states, 3 runs (116 to 139 atoms): 61 to 1,054 s each on 16 vCPUs (AMD EPYC).", "a search for a fragment's poses with the learned potential PET-MAD (123 atoms): 978 s on 16 vCPUs (AMD EPYC).", "a search for a step's saddles with the learned potential PET-MAD, 2 runs (123 to 139 atoms): 1,497 to 3,798 s each on 16 vCPUs (AMD EPYC, Intel Xeon).", "a search for a fragment's poses among spectators with the learned potential PET-MAD (139 atoms): 2,014 s on 16 vCPUs (Intel Xeon).", "rev-vdW-DF2 search for a saddle and its ends in our DFT code, with the learned potential PET-MAD choosing the steps (139 atoms): 1,818 s on 16 vCPUs (AMD EPYC).", "r²SCAN+rVV10 single point on a slab in our DFT code, with a search for lower electronic states, 2 runs (116 to 139 atoms): 328 to 724 s each on 16 vCPUs (AMD EPYC, Intel Xeon).", "optB88-vdW single point on a slab in our DFT code, with a search for lower electronic states, 2 runs (116 to 139 atoms): 106 to 173 s each on 16 vCPUs (AMD EPYC, Intel Xeon).", "RPBE single point on a slab in our DFT code, with a search for lower electronic states, 2 runs (116 to 139 atoms): 72 to 219 s each on 16 vCPUs (AMD EPYC, Intel Xeon).", "rev-vdW-DF2 force constants of an adsorbate by finite differences in our DFT code, 4 runs (139 atoms): 1,159 to 1,661 s each on 16 vCPUs (AMD EPYC)."]}